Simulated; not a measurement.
{"material": "amorphous Y₂O₃ on Si₃Ge", "family": "amorphous insulators on silicon, germanium and other cubic channels", "design": {"channel": "Si3Ge", "host": "Y", "guest": null, "share": 0.3, "nitrogen": 0}, "what": "one periodic stack of amorphous Y₂O₃ and Si₃Ge(001), with two interfaces", "formula": "Y44Ge24O82Si64", "method": "A stack is periodic, with two abrupt interfaces on Si₃Ge(001), and has no native oxide, interlayer, hydrogen or fixed charge. The insulator has just enough extra anions to take the electrons of the faces' cut bonds. The channel is an unstrained, ordered cell of eight atoms, and not a random alloy. The insulator was melted and quenched between the faces by the learned potential PET-MAD, with every mass set to 25 u, under restraints that keep the channel whole, its back bonds free of anions, the anions apart and the film unpolarised. Then r²SCAN relaxed it for up to about eight steps at one k-point, with the channel's inner planes held, and lined up the two sides by the potentials at their atoms. The insulator's edges are medians over 6 cells of the glass alone, which PET-MAD quenched and r²SCAN relaxed. They are from PBE0 with 1/ε∞ of exact exchange, in one snapshot of PET-MAD's zero-point and 300 K vibrations. The channel's edges are HSE06's at r²SCAN's lattice, with the valence edge raised as spin–orbit coupling raises r²SCAN's. The code is our DFT code, but for the channel's lattice and spin–orbit shift and the glass's ε∞, which are VASP's.", "check_against_measurements": {"summary": "This method failed its check, against internal photoemission from one group on 12 channels and photoemission from seven groups on silicon. Between channels, a change in the insulator's conduction edge over the channel's valence edge was 0.68 eV off (root mean square), where 0.5 was allowed and predicting no change gives 0.70. A change of insulator was 0.69 eV off for electrons, against 0.64, and 0.87 for holes, against 0.92. Without silica, both were about twice as far off as predicting no change. Against internal photoemission, the conduction edges of insulators other than silica lay 0.5 eV too low on silicon, on average, and 0.5 eV too high on germanium. Barriers for holes were 0.7 eV too high on average, and Al₂O₃'s and HfO₂'s on silicon 0.9 to 2.3 eV too high. Nine of the alloy channels weren't compared, SiGe among them. The channel's gap, which the barrier for electrons subtracts, is unchecked, as are the density, the permittivity and the bonds.", "properties": {}}, "caveats": ["The potential feels no long-range field, and it sets where the ions near the interface end up, and so the interface's dipole. Melting eight pairs again in r²SCAN moved their mean barriers by up to 0.7 eV, and the standard errors leave that out.", "A stack has a gap if r²SCAN gives it over 0.3 eV at its one k-point. The others are averaged in, and the mean is unsound if they are the majority.", "By our own rule, a cell is partly crystallised if its cations' strongest Bragg peak is over half a perfect crystal's. Glassy ones have 0.15 to 0.4 of it, and some lie between.", "The hybrid's gaps of these glasses can miss those of real films by about 2 eV either way. Silica's is 9.9 eV against a measured 8.9 (Afanas'ev and Stesmans, 2000)."], "against_photoemission": "This very pair wasn't compared. In the check's Y₂O₃ on Si, the insulator's conduction edge over the channel's valence edge is 0.13 eV below the median of 2 series of measurements (whose values span 0.4 eV), and the barrier for holes is 0.14 eV below the median of 2 series of measurements (whose values span 0.8 eV). This design may miss by another amount.", "this_stack": {"electron_barrier_ev": 1.543, "hole_barrier_ev": 3.005, "r2scan_gap_at_one_k_point_ev": 1.115}, "mean_of_all_stacks": {"electron_barrier_ev": 1.724, "hole_barrier_ev": 2.824, "percent_with_a_gap": 100.0}, "partly_crystallised": false, "strongest_bragg_peak_of_the_cations": 0.349, "mean_atom_of_the_channel_faces": {"bonds_to_insulator_anions": 2.062, "bonds_to_insulator_cations": 0.0, "bonds_along_the_face": 0.0, "share_with_under_four_bonds": 0.0}, "largest_force_left_ev_angstrom": 0.755, "quench_ps": 13.8, "structure_from_learned_potential": {"lattice_angstrom": [[10.99, 0.0, 0.0], [0.0, 10.99, 0.0], [0.0, 0.0, 31.575]], "sites_fractional": [["Si", 0.9679, 0.995, 0.4447], ["Si", 0.2628, 0.289, 0.4385], ["Si", 0.0267, 0.54, 0.4319], ["Si", 0.2396, 0.7338, 0.4421], ["Si", 0.5101, 0.031, 0.4484], ["Si", 0.7279, 0.2192, 0.4331], ["Si", 0.4754, 0.4897, 0.43], ["Si", 0.7747, 0.78, 0.4358], ["Ge", 0.1217, 0.3819, 0.3911], ["Si", 0.3728, 0.1333, 0.3995], ["Ge", 0.1234, 0.8827, 0.4016], ["Si", 0.3698, 0.6353, 0.3912], ["Ge", 0.6202, 0.37, 0.3906], ["Si", 0.8741, 0.1207, 0.3917], ["Ge", 0.6139, 0.8824, 0.3988], ["Si", 0.883, 0.645, 0.3902], ["Si", 0.9981, 0.2492, 0.3488], ["Ge", 0.2507, 0.0038, 0.353], ["Si", 0.0096, 0.7622, 0.3483], ["Ge", 0.2525, 0.5042, 0.3466], ["Si", 0.4939, 0.2446, 0.3486], ["Ge", 0.7454, 0.9966, 0.3488], ["Si", 0.5017, 0.7541, 0.3499], ["Ge", 0.7547, 0.5049, 0.3489], ["Si", 0.1236, 0.1264, 0.3046], ["Si", 0.3764, 0.3736, 0.3046], ["Si", 0.1236, 0.6264, 0.3046], ["Si", 0.3764, 0.8736, 0.3046], ["Si", 0.6236, 0.1264, 0.3046], ["Si", 0.8764, 0.3736, 0.3046], ["Si", 0.6236, 0.6264, 0.3046], ["Si", 0.8764, 0.8736, 0.3046], ["Si", 0.9986, 0.0014, 0.262], ["Si", 0.2514, 0.2486, 0.262], ["Si", 0.9986, 0.5014, 0.262], ["Si", 0.2514, 0.7486, 0.262], ["Si", 0.4986, 0.0014, 0.262], ["Si", 0.7514, 0.2486, 0.262], ["Si", 0.4986, 0.5014, 0.262], ["Si", 0.7514, 0.7486, 0.262], ["Ge", 0.1236, 0.3736, 0.2185], ["Si", 0.3764, 0.1264, 0.2185], ["Ge", 0.1236, 0.8736, 0.2185], ["Si", 0.3764, 0.6264, 0.2185], ["Ge", 0.6236, 0.3736, 0.2185], ["Si", 0.8764, 0.1264, 0.2185], ["Ge", 0.6236, 0.8736, 0.2185], ["Si", 0.8764, 0.6264, 0.2185], ["Si", 0.9986, 0.2486, 0.174], ["Ge", 0.2514, 0.0014, 0.174], ["Si", 0.9986, 0.7486, 0.174], ["Ge", 0.2514, 0.5014, 0.174], ["Si", 0.4986, 0.2486, 0.174], ["Ge", 0.7514, 0.0014, 0.174], ["Si", 0.4986, 0.7486, 0.174], ["Ge", 0.7514, 0.5014, 0.174], ["Si", 0.1236, 0.1264, 0.1305], ["Si", 0.3764, 0.3736, 0.1305], ["Si", 0.1236, 0.6264, 0.1305], ["Si", 0.3764, 0.8736, 0.1305], ["Si", 0.6236, 0.1264, 0.1305], ["Si", 0.8764, 0.3736, 0.1305], ["Si", 0.6236, 0.6264, 0.1305], ["Si", 0.8764, 0.8736, 0.1305], ["Si", 0.0042, 0.9938, 0.0862], ["Si", 0.2606, 0.2419, 0.0865], ["Si", 0.0041, 0.4941, 0.0875], ["Si", 0.2557, 0.7464, 0.0869], ["Si", 0.5048, 0.9973, 0.0855], ["Si", 0.7517, 0.2505, 0.0885], ["Si", 0.5018, 0.4987, 0.0874], ["Si", 0.7573, 0.7481, 0.0869], ["Ge", 0.1334, 0.3667, 0.0431], ["Si", 0.3933, 0.1271, 0.04], ["Ge", 0.1269, 0.8584, 0.0404], ["Si", 0.3922, 0.6345, 0.0426], ["Ge", 0.6136, 0.3603, 0.044], ["Si", 0.8844, 0.1315, 0.0458], ["Ge", 0.6308, 0.8666, 0.04], ["Si", 0.8876, 0.6247, 0.0449], ["Si", 0.0333, 0.2206, 0.9994], ["Ge", 0.2508, 0.9988, 0.998], ["Si", 0.0281, 0.708, 0.9952], ["Ge", 0.259, 0.5071, 0.0019], ["Si", 0.5198, 0.2183, 0.9825], ["Ge", 0.7561, 0.015, 0.9984], ["Si", 0.5311, 0.7293, 0.9919], ["Ge", 0.7356, 0.5163, 0.0058], ["Y", 0.4514, 0.3675, 0.9034], ["Y", 0.7943, 0.1845, 0.6321], ["O", 0.5945, 0.2181, 0.6284], ["O", 0.4592, 0.2469, 0.5543], ["O", 0.3024, 0.6601, 0.8753], ["O", 0.0159, 0.5598, 0.6098], ["O", 0.5051, 0.0678, 0.7601], ["O", 0.7688, 0.7144, 0.5666], ["O", 0.2881, 0.2278, 0.7809], ["O", 0.7635, 0.0449, 0.5789], ["Y", 0.8606, 0.8594, 0.9063], ["Y", 0.781, 0.2706, 0.9497], ["O", 0.01, 0.1567, 0.6089], ["Y", 0.5243, 0.7098, 0.8825], ["O", 0.9496, 0.8765, 0.6167], ["O", 0.4365, 0.5679, 0.5505], ["Y", 0.4773, 0.8591, 0.7805], ["O", 0.6295, 0.622, 0.9813], ["O", 0.796, 0.2863, 0.472], ["O", 0.9835, 0.151, 0.8496], ["O", 0.2573, 0.1795, 0.6827], ["Y", 0.4891, 0.2401, 0.7953], ["O", 0.4866, 0.7878, 0.9482], ["O", 0.043, 0.9033, 0.8763], ["O", 0.219, 0.5199, 0.7428], ["O", 0.3957, 0.0313, 0.6015], ["O", 0.8236, 0.699, 0.6671], ["Y", 0.9834, 0.0059, 0.5643], ["O", 0.4173, 0.8893, 0.8517], ["O", 0.8353, 0.0207, 0.9474], ["O", 0.1366, 0.6254, 0.4507], ["Y", 0.6357, 0.3949, 0.6695], ["O", 0.8582, 0.0367, 0.6792], ["O", 0.1432, 0.6817, 0.807], ["O", 0.0785, 0.7, 0.6843], ["O", 0.9638, 0.7572, 0.9536], ["O", 0.3697, 0.6968, 0.7681], ["Y", 0.8711, 0.2858, 0.7499], ["O", 0.6138, 0.8958, 0.6623], ["O", 0.2629, 0.4072, 0.8637], ["Y", 0.8091, 0.5313, 0.5877], ["Y", 0.7405, 0.8596, 0.6076], ["O", 0.4663, 0.0027, 0.4963], ["O", 0.3097, 0.4574, 0.9512], ["O", 0.9553, 0.4774, 0.471], ["O", 0.822, 0.3918, 0.6387], ["Y", 0.9914, 0.2866, 0.494], ["O", 0.2014, 0.2825, 0.4857], ["O", 0.7777, 0.3148, 0.8865], ["Y", 0.0796, 0.0694, 0.9143], ["O", 0.7312, 0.2382, 0.7028], ["O", 0.0515, 0.3659, 0.7894], ["O", 0.1395, 0.89, 0.5597], ["Y", 0.3894, 0.2356, 0.6247], ["O", 0.2554, 0.9651, 0.9423], ["O", 0.6262, 0.1273, 0.4537], ["Y", 0.0604, 0.1126, 0.6755], ["O", 0.2292, 0.1093, 0.8738], ["Y", 0.1568, 0.2578, 0.8339], ["Y", 0.9905, 0.0021, 0.7969], ["Y", 0.9519, 0.5376, 0.6806], ["O", 0.1924, 0.9313, 0.7892], ["O", 0.5438, 0.537, 0.4714], ["Y", 0.0718, 0.3627, 0.606], ["O", 0.7278, 0.6966, 0.4741], ["O", 0.8073, 0.593, 0.8201], ["O", 0.6206, 0.5605, 0.6273], ["Y", 0.3324, 0.8695, 0.5462], ["O", 0.3603, 0.8934, 0.7179], ["O", 0.125, 0.1081, 0.9873], ["Y", 0.368, 0.3935, 0.5282], ["Y", 0.8003, 0.5257, 0.8901], ["O", 0.4149, 0.1862, 0.9474], ["O", 0.5457, 0.8528, 0.5661], ["O", 0.5649, 0.5095, 0.8714], ["O", 0.6393, 0.1237, 0.9781], ["O", 0.2694, 0.3843, 0.5911], ["Y", 0.5566, 0.0739, 0.56], ["Y", 0.1004, 0.7446, 0.6115], ["O", 0.8013, 0.9535, 0.8454], ["Y", 0.6429, 0.7074, 0.6923], ["Y", 0.7661, 0.7896, 0.8072], ["Y", 0.1731, 0.3324, 0.7318], ["O", 0.1191, 0.9403, 0.7004], ["O", 0.697, 0.3087, 0.7962], ["Y", 0.7783, 0.1627, 0.842], ["O", 0.9862, 0.2504, 0.9517], ["O", 0.3738, 0.3898, 0.4499], ["Y", 0.1692, 0.5414, 0.9075], ["O", 0.5802, 0.3351, 0.956], ["O", 0.615, 0.5316, 0.7254], ["Y", 0.6857, 0.0436, 0.7234], ["O", 0.7029, 0.4953, 0.5337], ["O", 0.3038, 0.7767, 0.4849], ["O", 0.8176, 0.0977, 0.7748], ["O", 0.8854, 0.4876, 0.7418], ["Y", 0.9361, 0.8495, 0.6943], ["O", 0.6657, 0.8466, 0.7477], ["O", 0.9986, 0.5243, 0.8736], ["O", 0.4455, 0.6846, 0.6755], ["Y", 0.4168, 0.5696, 0.6173], ["Y", 0.2137, 0.8321, 0.85], ["Y", 0.2734, 0.0572, 0.7402], ["Y", 0.4163, 0.8781, 0.6509], ["Y", 0.9907, 0.551, 0.8006], ["O", 0.9904, 0.0696, 0.4892], ["Y", 0.3061, 0.5545, 0.8135], ["O", 0.0564, 0.1524, 0.7462], ["O", 0.7304, 0.7228, 0.8902], ["O", 0.5805, 0.7134, 0.8143], ["Y", 0.6398, 0.5065, 0.7965], ["Y", 0.5998, 0.6759, 0.5309], ["O", 0.8113, 0.4667, 0.9586], ["Y", 0.3994, 0.0472, 0.8976], ["O", 0.9547, 0.352, 0.5528], ["O", 0.1339, 0.6081, 0.9784], ["O", 0.8683, 0.8857, 0.4542], ["O", 0.3048, 0.7529, 0.6069], ["Y", 0.4104, 0.5395, 0.7218], ["O", 0.9348, 0.8266, 0.7657], ["O", 0.0441, 0.3425, 0.6787], ["O", 0.4503, 0.4384, 0.7839], ["Y", 0.1925, 0.7668, 0.7408], ["O", 0.4276, 0.4103, 0.6665], ["O", 0.4969, 0.2014, 0.8617], ["Y", 0.7472, 0.4879, 0.4718]]}, "structure_after_r2scan": {"lattice_angstrom": [[10.99, 0.0, 0.0], [0.0, 10.99, 0.0], [0.0, 0.0, 31.575]], "sites_fractional": [["Si", 0.962, 0.9851, 0.4413], ["Si", 0.2662, 0.2857, 0.4345], ["Si", 0.0222, 0.5346, 0.4325], ["Si", 0.2348, 0.7286, 0.4411], ["Si", 0.5089, 0.03, 0.4443], ["Si", 0.7241, 0.2207, 0.4309], ["Si", 0.4767, 0.4861, 0.4305], ["Si", 0.7691, 0.7704, 0.4365], ["Ge", 0.1191, 0.3805, 0.3903], ["Si", 0.3733, 0.1315, 0.3967], ["Ge", 0.1209, 0.8782, 0.4007], ["Si", 0.3704, 0.6324, 0.3922], ["Ge", 0.6186, 0.3711, 0.3901], ["Si", 0.871, 0.1193, 0.3907], ["Ge", 0.6115, 0.876, 0.3989], ["Si", 0.8795, 0.6396, 0.3906], ["Si", 0.9965, 0.2469, 0.3481], ["Ge", 0.2487, 0.0014, 0.3517], ["Si", 0.0061, 0.7582, 0.3483], ["Ge", 0.2523, 0.504, 0.3467], ["Si", 0.4944, 0.245, 0.3475], ["Ge", 0.7424, 0.9931, 0.3485], ["Si", 0.4993, 0.7513, 0.3493], ["Ge", 0.7535, 0.5033, 0.3487], ["Si", 0.1236, 0.1264, 0.3046], ["Si", 0.3764, 0.3736, 0.3046], ["Si", 0.1236, 0.6264, 0.3046], ["Si", 0.3764, 0.8736, 0.3046], ["Si", 0.6236, 0.1264, 0.3046], ["Si", 0.8764, 0.3736, 0.3046], ["Si", 0.6236, 0.6264, 0.3046], ["Si", 0.8764, 0.8736, 0.3046], ["Si", 0.9986, 0.0014, 0.262], ["Si", 0.2514, 0.2486, 0.262], ["Si", 0.9986, 0.5014, 0.262], ["Si", 0.2514, 0.7486, 0.262], ["Si", 0.4986, 0.0014, 0.262], ["Si", 0.7514, 0.2486, 0.262], ["Si", 0.4986, 0.5014, 0.262], ["Si", 0.7514, 0.7486, 0.262], ["Ge", 0.1236, 0.3736, 0.2185], ["Si", 0.3764, 0.1264, 0.2185], ["Ge", 0.1236, 0.8736, 0.2185], ["Si", 0.3764, 0.6264, 0.2185], ["Ge", 0.6236, 0.3736, 0.2185], ["Si", 0.8764, 0.1264, 0.2185], ["Ge", 0.6236, 0.8736, 0.2185], ["Si", 0.8764, 0.6264, 0.2185], ["Si", 0.9986, 0.2486, 0.174], ["Ge", 0.2514, 0.0014, 0.174], ["Si", 0.9986, 0.7486, 0.174], ["Ge", 0.2514, 0.5014, 0.174], ["Si", 0.4986, 0.2486, 0.174], ["Ge", 0.7514, 0.0014, 0.174], ["Si", 0.4986, 0.7486, 0.174], ["Ge", 0.7514, 0.5014, 0.174], ["Si", 0.1236, 0.1264, 0.1305], ["Si", 0.3764, 0.3736, 0.1305], ["Si", 0.1236, 0.6264, 0.1305], ["Si", 0.3764, 0.8736, 0.1305], ["Si", 0.6236, 0.1264, 0.1305], ["Si", 0.8764, 0.3736, 0.1305], ["Si", 0.6236, 0.6264, 0.1305], ["Si", 0.8764, 0.8736, 0.1305], ["Si", 0.9999, 0.9964, 0.0874], ["Si", 0.2567, 0.2448, 0.0866], ["Si", 0.9999, 0.4965, 0.0881], ["Si", 0.2535, 0.7472, 0.0879], ["Si", 0.5026, 0.9989, 0.0859], ["Si", 0.7474, 0.2544, 0.0889], ["Si", 0.5, 0.4996, 0.0874], ["Si", 0.7535, 0.75, 0.0872], ["Ge", 0.1251, 0.3693, 0.0437], ["Si", 0.3867, 0.1263, 0.0408], ["Ge", 0.1183, 0.8576, 0.0438], ["Si", 0.3854, 0.634, 0.0431], ["Ge", 0.6082, 0.3598, 0.0432], ["Si", 0.8762, 0.1323, 0.0471], ["Ge", 0.6251, 0.8669, 0.0399], ["Si", 0.8787, 0.6228, 0.0456], ["Si", 0.0219, 0.2219, 0.0014], ["Ge", 0.2395, 0.998, 0.003], ["Si", 0.0147, 0.7149, 0.9983], ["Ge", 0.2448, 0.5137, 0.0033], ["Si", 0.5051, 0.2117, 0.9833], ["Ge", 0.7477, 0.0173, 0.9997], ["Si", 0.5218, 0.7278, 0.993], ["Ge", 0.7278, 0.5153, 0.0058], ["Y", 0.417, 0.3518, 0.9058], ["Y", 0.7531, 0.1723, 0.6324], ["O", 0.5513, 0.2027, 0.6299], ["O", 0.4224, 0.233, 0.5552], ["O", 0.2561, 0.6425, 0.8745], ["O", 0.9789, 0.5469, 0.609], ["O", 0.4575, 0.05, 0.7596], ["O", 0.7284, 0.716, 0.5702], ["O", 0.2449, 0.2062, 0.7815], ["O", 0.7265, 0.0439, 0.5762], ["Y", 0.8288, 0.8477, 0.9082], ["Y", 0.7653, 0.2657, 0.95], ["O", 0.962, 0.149, 0.6139], ["Y", 0.4825, 0.6973, 0.884], ["O", 0.9124, 0.8733, 0.6153], ["O", 0.4173, 0.5502, 0.5509], ["Y", 0.4331, 0.838, 0.782], ["O", 0.6227, 0.6231, 0.9818], ["O", 0.7906, 0.2848, 0.4709], ["O", 0.9438, 0.1432, 0.8386], ["O", 0.2205, 0.1588, 0.6829], ["Y", 0.4469, 0.2237, 0.7955], ["O", 0.4717, 0.7822, 0.9492], ["O", 0.01, 0.8899, 0.88], ["O", 0.1655, 0.5246, 0.7279], ["O", 0.3566, 0.0169, 0.6004], ["O", 0.7946, 0.6709, 0.669], ["Y", 0.9523, 0.0192, 0.5619], ["O", 0.3781, 0.8711, 0.8539], ["O", 0.8236, 0.0179, 0.9478], ["O", 0.1328, 0.6204, 0.4505], ["Y", 0.5919, 0.3782, 0.6702], ["O", 0.8067, 0.0182, 0.678], ["O", 0.0999, 0.6746, 0.8044], ["O", 0.0493, 0.7106, 0.6781], ["O", 0.9486, 0.7769, 0.9589], ["O", 0.3256, 0.6761, 0.7701], ["Y", 0.8068, 0.2705, 0.7514], ["O", 0.5774, 0.8777, 0.6631], ["O", 0.2277, 0.3867, 0.8707], ["Y", 0.7642, 0.5431, 0.6002], ["Y", 0.7047, 0.8664, 0.6074], ["O", 0.4611, 0.0025, 0.4919], ["O", 0.2898, 0.4582, 0.953], ["O", 0.9554, 0.4721, 0.4728], ["O", 0.7812, 0.3715, 0.6383], ["Y", 0.995, 0.2663, 0.4821], ["O", 0.2037, 0.2668, 0.4812], ["O", 0.752, 0.3007, 0.8862], ["Y", 0.057, 0.0412, 0.924], ["O", 0.6811, 0.2211, 0.7036], ["O", 0.0777, 0.3963, 0.7986], ["O", 0.1046, 0.8935, 0.56], ["Y", 0.351, 0.2201, 0.6242], ["O", 0.2355, 0.9562, 0.948], ["O", 0.6246, 0.1251, 0.4505], ["Y", 0.0221, 0.1153, 0.6777], ["O", 0.1912, 0.0922, 0.879], ["Y", 0.124, 0.2377, 0.8372], ["Y", 0.9555, 0.9968, 0.7875], ["Y", 0.9544, 0.5273, 0.6827], ["O", 0.1617, 0.9219, 0.7895], ["O", 0.5456, 0.5329, 0.4721], ["Y", 0.0387, 0.3514, 0.6017], ["O", 0.7243, 0.6931, 0.4769], ["O", 0.7601, 0.5739, 0.8177], ["O", 0.5817, 0.55, 0.6323], ["Y", 0.2985, 0.8626, 0.547], ["O", 0.3166, 0.8732, 0.7151], ["O", 0.1144, 0.1081, 0.9918], ["Y", 0.3379, 0.3795, 0.5276], ["Y", 0.761, 0.5159, 0.8894], ["O", 0.401, 0.1728, 0.9478], ["O", 0.508, 0.846, 0.5659], ["O", 0.5283, 0.4972, 0.8726], ["O", 0.6291, 0.1212, 0.9788], ["O", 0.2391, 0.3785, 0.5906], ["Y", 0.5217, 0.0634, 0.5572], ["Y", 0.0587, 0.74, 0.6064], ["O", 0.7582, 0.9413, 0.849], ["Y", 0.607, 0.6862, 0.6916], ["Y", 0.725, 0.7782, 0.8092], ["Y", 0.1289, 0.3287, 0.7349], ["O", 0.0609, 0.9462, 0.712], ["O", 0.6488, 0.2963, 0.7976], ["Y", 0.7437, 0.1439, 0.8427], ["O", 0.9735, 0.2452, 0.9532], ["O", 0.3721, 0.3881, 0.4495], ["Y", 0.1326, 0.5251, 0.911], ["O", 0.56, 0.3289, 0.9555], ["O", 0.574, 0.5157, 0.7276], ["Y", 0.6385, 0.0198, 0.7222], ["O", 0.6946, 0.4933, 0.54], ["O", 0.2935, 0.771, 0.4853], ["O", 0.7676, 0.076, 0.7736], ["O", 0.8875, 0.4542, 0.7421], ["Y", 0.897, 0.839, 0.6922], ["O", 0.6188, 0.828, 0.749], ["O", 0.9602, 0.5313, 0.8748], ["O", 0.4073, 0.6698, 0.6745], ["Y", 0.3747, 0.5532, 0.6164], ["Y", 0.172, 0.8183, 0.8493], ["Y", 0.2473, 0.0432, 0.7394], ["Y", 0.3808, 0.86, 0.649], ["Y", 0.9495, 0.5473, 0.8021], ["O", 0.9858, 0.0569, 0.4861], ["Y", 0.2434, 0.5269, 0.8149], ["O", 0.9949, 0.1739, 0.7458], ["O", 0.6982, 0.7109, 0.8885], ["O", 0.5395, 0.7005, 0.8166], ["Y", 0.5824, 0.4977, 0.8007], ["Y", 0.5736, 0.6679, 0.5297], ["O", 0.7958, 0.4623, 0.9574], ["Y", 0.3674, 0.0332, 0.8989], ["O", 0.9726, 0.2827, 0.5443], ["O", 0.1174, 0.6139, 0.9798], ["O", 0.8627, 0.8782, 0.4528], ["O", 0.266, 0.7386, 0.6039], ["Y", 0.3661, 0.5284, 0.7216], ["O", 0.8892, 0.8094, 0.7649], ["O", 0.0309, 0.3367, 0.6731], ["O", 0.3941, 0.4216, 0.7837], ["Y", 0.1542, 0.7554, 0.7397], ["O", 0.3891, 0.3957, 0.6665], ["O", 0.4546, 0.1868, 0.8611], ["Y", 0.7484, 0.4837, 0.4788]]}, "definitions": "The barrier for holes is the channel's valence edge less the insulator's, and that for electrons is the insulator's conduction edge less the channel's. By our own rule, the glass's valence edge passes over one filled level for every 20 anions, which in oxides usually puts it 0.2 to 0.7 eV under the highest, and with nitrogen can put it further. Its conduction edge passes over up to as many empty levels that are spread over fewer than ten atoms.", "run_times": ["r²SCAN and HSE06 on the channel's crystal in our DFT code (8 atoms): 120 s on 16 vCPUs (Intel Xeon).", "melt, quench and vibrations of the glass with PET-MAD, 6 runs (100 atoms): 794 to 1,457 s each on 4 vCPUs (AMD EPYC, Intel Xeon).", "r²SCAN relaxation of the glass in our DFT code, 6 runs (100 atoms): 71 to 793 s each on 16 vCPUs (AMD EPYC, Intel Xeon).", "levels of the glass in our DFT code, once with HSE06 and twice with dielectric-dependent PBE0, 6 runs (100 atoms): 268 to 374 s each on 16 vCPUs (AMD EPYC, Intel Xeon).", "melt and quench of the insulator on the channel with PET-MAD, 10 runs (214 atoms): 594 to 1,155 s each on 16 vCPUs (AMD EPYC, Intel Xeon).", "r²SCAN relaxation of the stack in our DFT code, 10 runs (214 atoms): 124 to 294 s each on 16 vCPUs (AMD EPYC, Intel Xeon)."]}